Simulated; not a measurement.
{"formula": "TiNiP", "space_group": "Pnma", "property": "vacancy", "of": {"defect": "Ni vacancy", "charge": 0}, "method": {"name": "r²SCAN supercell, relaxed in a fixed cell", "program": "dft", "known_error": "In 25 pure metals the vacancy's energy was 0.3 eV from the measured one on average and up to 1.1 eV off; no alloy or metallic compound was checked, and of magnetic compounds only two oxides, whose O vacancies were 0.3 and 0.9 eV too high."}, "notes": ["It is in a supercell of 72 atoms that repeats every 9.8 Å.", "In the compound the chemical potential of Ni is at most its element's, and wherever it is lower, the vacancy costs less by as much."], "caution": "The crystal's structure or ground state is in some doubt; see the notes after the results.", "structure": {"cell": {"a": 6.039, "b": 3.555, "c": 6.88}, "sites": [["Ti", "4c", 0.025, 0.25, 0.1756], ["Ni", "4c", 0.1474, 0.25, 0.5641], ["P", "4c", 0.2701, 0.25, 0.878]], "relaxed_in": "r²SCAN", "starting_structure": "a calculated one from the Materials Project"}, "values": {"formation_energy_with_its_atom_put_in_its_element_eV": 1.12, "the_same_with_no_atom_moved_eV": 1.27, "element_as": "ferromagnetic fcc Ni (space group Fm-3m)", "change_of_net_moment_muB": 0.0}, "ground_state": {"method": "r²SCAN", "program": "dft", "energy_above_hull_meV_per_atom": 0, "magnetic_order": "none"}, "notes_on_the_results": {"notes": ["Relaxing moves the nearest atoms: 4 P by 0.06 Å inwards on average; 2 Ni by 0.01 Å outwards.", "A learned potential (PET-OMat) gave DFT its first guess, and found no other low minimum by pushing the atoms around this vacancy.", "The remaining notes are on the crystal's structure and ground state.", "Learned potentials relaxed some other structures of this formula and put them higher, and DFT didn't calculate them, so one may still be lower."]}, "run_times": {"this_property": ["The learned potential PET-OMat, relaxations of a supercell with a vacancy (71 atoms, 1 defect position): 36 s on 16 vCPUs (AMD EPYC).", "r²SCAN relaxation in a fixed cell, 2 runs (18 k-points, 4 steps): 56 s (72 atoms) and 59 s (71 atoms) on 16 vCPUs (AMD EPYC).", "r²SCAN single point, 5 runs: from 39 s (12 atoms, 1,080 k-points) to 5.7 min (71 atoms, 180 k-points) on 16 vCPUs (AMD EPYC), summing to 11 min.", "r²SCAN single point (12 atoms, 108 k-points): 26 s on 4 vCPUs (Intel Xeon).", "Together these used 3.5 vCPU-hours.", "Its runs, timed or not, include those on the perfect crystal, but not any shared ones behind its element's energy."]}}